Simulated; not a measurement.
{"formula": "Sc3Ir2Si4", "space_group": "Pnma", "property": "Mössbauer parameters", "of": {"nucleus": "193Ir"}, "method": {"name": "r²SCAN", "program": "dft", "known_error": "These runs use's own PAW data, which differ from the ground state's."}, "notes": ["Spin–orbit coupling is left out, which can move the gradients at and beside Ir. In our tests it moved some heavy elements' by next to nothing, and Bi's in Bi₂Se₃ by over half."], "caution": "Some of these results are doubtful; see the notes after them.", "values": {"sites": {"Ir1": {"isomer_shift_mm_per_s": 0.31, "quadrupole_splitting_mm_per_s": -3.16, "Vzz_1e21_V_per_m2": -19.7, "asymmetry": 0.49, "Vzz_axis": "along c"}, "Ir2": {"isomer_shift_mm_per_s": 0.49, "quadrupole_splitting_mm_per_s": 2.23, "Vzz_1e21_V_per_m2": 13.6, "asymmetry": 0.61, "Vzz_axis": "at 80° to its shortest bond (to Si)"}}, "mean_isomer_shift_mm_per_s": 0.4}, "structure": {"cell": {"a": 11.716, "b": 4.059, "c": 12.357}, "sites": [["Sc", "4c", 0.0189, 0.25, 0.1909], ["Sc", "4c", 0.2434, 0.25, 0.3455], ["Sc", "4c", 0.2956, 0.25, 0.0803], ["Ir", "4c", 0.4097, 0.25, 0.5227], ["Ir", "4c", 0.4451, 0.25, 0.8678], ["Si", "4c", 0.0615, 0.25, 0.4713], ["Si", "4c", 0.1082, 0.25, 0.928], ["Si", "4c", 0.1236, 0.25, 0.7307], ["Si", "4c", 0.3261, 0.25, 0.699]], "relaxed_in": "r²SCAN", "starting_structure": "a guess, made by putting other elements into another crystal's structure, and relaxing or resizing it with learned potentials"}, "ground_state": {"method": "r²SCAN", "program": "dft", "energy_above_hull_meV_per_atom": 2, "magnetic_order": "none"}, "notes_on_the_results": {"notes": ["The parameters are for atoms at rest. Velocities are for the γ ray of 73 keV. The splitting has the sign of eQVzz, for the ground level's tabulated quadrupole moment Q of +751 mb (Stone, IAEA, INDC(NDS)-0833, 2021). A site's number counts its element's sites in the structure's order.", "At Ir2, a coarser mesh of k-points changes the quadrupole splitting by 0.15 mm/s.", "By Löwdin's projections in the DFT code, Ir1's d orbitals hold 8.12 electrons, and dxy + dx²−y² − (dxz + dyz)/2 − dz² is −0.08, with z along the axis of Vzz; Ir2's d orbitals hold 8.14 electrons, and dxy + dx²−y² − (dxz + dyz)/2 − dz² is −0.02, with z along the axis of Vzz. These counts move charge from anions to cations, so they compare only between sites with like neighbours, and to about 0.03 electron. A positive imbalance makes Vzz more positive, but uneven p orbitals, which aren't counted, often outweigh it.", "The isomer shift is against Ir metal, from the density at the nucleus by a straight line that is fitted to the measured shifts of 7 sites. So few sites make the known error itself unsure, and five of them are complex ions, which we calculated in salts of our own choice.", "The remaining notes are on the crystal's structure and ground state.", "Learned potentials relaxed some other structures of this formula and put them higher, and DFT didn't calculate them, so one may still be lower."]}, "run_times": {"this_property": ["r²SCAN single point with electric field gradients (36 atoms, 162 k-points): 2.0 min on 4 vCPUs (Intel Xeon).", "r²SCAN single point with electric field gradients on a coarser k-mesh as a check (36 atoms, 90 k-points): 41 s on 4 vCPUs (AMD EPYC).", "r²SCAN single point (36 atoms, 162 k-points): 83 s on 16 vCPUs (Intel Xeon).", "Together these used 33 vCPU-minutes."]}}